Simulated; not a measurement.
{"formula": "C10H20MnO12", "space_group": "P-1", "property": "band gap and magnetic moments under pressure", "method": {"name": "r²SCAN+U+rVV10 (U = 1.7 eV on Mn), from cells of slightly less and more volume with the shape and atoms relaxed, at 0 K", "program": "dft", "known_error": "In our tests of r²SCAN on nine mostly stiff crystals without moments, the gap's dE/d ln V was on average 1.0 eV from the measured one and its dE/dP 7 meV per GPa, though a soft crystal's error per GPa can be many times that, and those tests say nothing of a magnet's slopes."}, "notes": ["Its molecules, chains or layers are only weakly bound to one another, so the modulus, and any slope per GPa, is rough.", "The remaining notes are on the crystal's structure and ground state.", "In our tests on oxides of divalent Mn or Ni, the gap in r²SCAN with a U was mostly too narrow, by up to 1.8 eV.", "r²SCAN+U+rVV10 can choose the wrong magnetic order, or give one to a crystal that really has none."], "caution": "Some of these results are doubtful; see the notes after them.", "structure": {"cell": {"a": 5.408, "b": 6.358, "c": 11.386, "alpha": 101.62, "beta": 93.28, "gamma": 107.26}, "sites": [["Mn", "1a", 0, 0, 0], ["H", "2i", 0.0071, 0.129, 0.7907], ["H", "2i", 0.1216, 0.7161, 0.7126], ["H", "2i", 0.1787, 0.1889, 0.4233], ["H", "2i", 0.2237, 0.689, 0.0455], ["H", "2i", 0.3019, 0.2559, 0.8494], ["H", "2i", 0.2931, 0.0695, 0.5899], ["H", "2i", 0.3487, 0.7621, 0.9327], ["H", "2i", 0.3546, 0.1428, 0.2018], ["H", "2i", 0.3559, 0.3714, 0.1643], ["H", "2i", 0.4427, 0.7355, 0.456], ["C", "2i", 0.0679, 0.6219, 0.6192], ["C", "2i", 0.1009, 0.3243, 0.4578], ["C", "2i", 0.1695, 0.4473, 0.5775], ["C", "2i", 0.3752, 0.7762, 0.2766], ["C", "2i", 0.4451, 0.2344, 0.6196], ["O", "2i", 0.1505, 0.1264, 0.8484], ["O", "2i", 0.1891, 0.7401, 0.9717], ["O", "2i", 0.275, 0.9329, 0.2965], ["O", "2i", 0.3362, 0.4093, 0.6595], ["O", "2i", 0.3493, 0.212, 0.1326], ["O", "2i", 0.34, 0.6341, 0.1771]], "relaxed_in": "r²SCAN+U+rVV10 (U = 1.7 eV on Mn)", "starting_structure": "a measured one from the Crystallography Open Database"}, "values": {"gap_slope_with_pressure_meV_per_GPa": -42.0, "gap_slope_with_log_volume_eV": 0.88, "least_direct_gap_slope_with_log_volume_eV": 0.88, "log_moment_slope_with_log_volume": 0.0, "hydrostatic_bulk_modulus_GPa": 20.9}, "ground_state": {"method": "r²SCAN+U+rVV10", "program": "dft", "energy_above_hull_meV_per_atom": 127, "band_gap_eV": 3.37, "magnetic_order": "ferromagnetic", "kind_of_order_is_decided_in_this_method": false}, "notes_on_the_results": {"notes": ["With 2% less and more volume (steps of 0.02 in ln V), and the shape and atoms relaxed, in the same magnetic order, the pressure changes by +0.45 and −0.38 GPa, which is a bulk modulus of 20.9 GPa. Each 1% of volume changes a by 0.30%, b by 0.07% and c by 0.51%, and the angles too.", "The r²SCAN+U+rVV10 gap changes by −18 meV when squeezed and by +17 meV when stretched, so dE/d ln V is 0.88 eV and dE/dP is −42.0 meV per GPa.", "The gap stays direct, so the least direct gap has nearly the same slope.", "The integral of the spin density's size, which is 0.12 μB per atom, changes by 0.00% when squeezed and by 0.00% when stretched, so d ln m/d ln V is 0.00. The net moment doesn't change.", "A slope of under 1 eV in the volume is within the method's error, so even its sign is unsure.", "The remaining notes are on the crystal's structure and ground state.", "Its volume ends 6% smaller than in the measured structure from which it began. The calculation leaves out thermal and zero-point expansion.", "The magnetic order is undecided, since the lowest states are too close to rank with confidence."]}, "run_times": {"this_property": ["r²SCAN+U+rVV10 relaxation in a fixed cell, 11 runs (43 atoms, 120 k-points, spin-polarised): from 70 s to 5.0 min (both of those: 10 steps) on 16 vCPUs, summing to 29 min.", "r²SCAN+U+rVV10 single point with band energies, 3 runs (43 atoms, 120 k-points, spin-polarised): from 16 s (bands at 36 k-points) to 78 s (bands at 54 k-points) on 16 vCPUs, summing to 2.4 min.", "Together these used 8.4 vCPU-hours."]}}